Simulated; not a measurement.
{"formula": "LaInTe2", "space_group": "R3m", "property": "relaxed structure and formation energy", "method": {"name": "r²SCAN+rVV10", "program": "dft"}, "notes": ["A learned potential took the relaxation's first steps, and DFT finished it. No distortion of lower symmetry was looked for, except any that an order of spins or orbitals brings, so the crystal may be unstable against one.", "The values with spin–orbit coupling rest on a further run, with no atom moved. All the others leave it out.", "The hull is built from a list of measured and predicted phases of these elements, in the same method. Most of those were relaxed by a learned potential and then loosely by DFT, which in a few left the potential's cell as it was.", "A label such as Te1 counts that element's sites, in the structure's order.", "The formation energy is relative to double hcp La, fcc In and trigonal Te.", "Without spin–orbit coupling, a narrow gap in r²SCAN+rVV10 of a compound of Sb, Te, Hg or Tl can be too wide as well as too narrow."], "caution": "Some of these results are doubtful; see the notes after them.", "structure": {"cell": {"a": 4.582, "c": 24.551}, "sites": [["La", "3a", 0, 0, 0], ["In", "3a", 0, 0, 0.1697], ["Te", "3a", 0, 0, 0.4072], ["Te", "3a", 0, 0, 0.5898]], "relaxed_in": "r²SCAN+rVV10", "before_relaxation": {"source": "a calculated one from the Alexandria database", "space_group": "R3m", "cell": {"a": 4.626, "c": 24.701}, "sites": [["La", "3a", 0, 0, 0], ["In", "3a", 0, 0, 0.1698], ["Te", "3a", 0, 0, 0.4064], ["Te", "3a", 0, 0, 0.591]]}}, "values": {"formation_energy_eV_per_atom": -1.181, "energy_above_hull_meV_per_atom": 148, "cohesive_energy_eV_per_atom": 4.15, "band_gap_eV": 0.65, "gap_is_direct": false, "least_direct_gap_eV": 1.6, "density_g_per_cm3": 5.68, "volume_Å3_per_atom": 37.19, "magnetic_order": "none", "formation_energy_with_spin_orbit_eV_per_atom": -1.173, "band_gap_with_spin_orbit_eV": 0.59, "least_direct_gap_with_spin_orbit_eV": 1.51, "dimensions_of_bonding": 3, "is_polar": true, "nearest_neighbours_Å": {"La–Te": 3.21, "In–Te": 3.4}, "neighbours": {"La": "6 Te (3 at 3.21 and 3 at 3.25 Å) [LaTe₆ octahedron]", "In": "6 Te (3 at 3.40 and 3 at 3.54 Å) [InTe₆ trigonal prism]", "Te1": "3 La at 3.21 Å and 3 In at 3.54 Å", "Te2": "3 La at 3.25 Å and 3 In at 3.40 Å"}, "lowest_mixture_of_other_formulas": [{"formula": "La2Te3", "space_group": "Pnma", "share_of_atoms": 0.625, "formation_energy_eV_per_atom": -1.885, "structure_is_by_analogy": true}, {"formula": "In4Te3", "space_group": "Pnnm", "share_of_atoms": 0.292, "formation_energy_eV_per_atom": -0.377, "structure_is_from": "the Materials Project"}, {"formula": "In", "share_of_atoms": 0.083}], "energy_above_that_mixture_meV_per_atom": 107}, "notes_on_the_results": {"notes": ["With a gap as narrow as this crystal's, r²SCAN+rVV10 can put the wrong valley lowest, as it does in Ge.", "Through its 6 Te, La shares a face with 1 In, edges with 6 La and 3 In, and corners with 9 In. Through its 6 Te, In shares a face with 1 La, edges with 3 La and 6 In, and corners with 9 La.", "The crystal lies 148 meV per atom above another structure of this formula, one from Alexandria in space group Amm2. That structure has a formation energy of −1.328 eV per atom and 31.0 Å³ per atom, and is listed with 4 atoms in its primitive cell. On its own mesh of k-points, that structure's gap is 0.3 eV in r²SCAN+rVV10 (a full calculation, which looks between those k-points, may find it up to 1 eV narrower, or closed).", "No moments survive from a start with parallel spins.", "The band gap is indirect, from the zone-boundary point k = (0, 0, 1.5) to the zone-boundary point k = (0, 0.5, 1). The least direct gap lies at a point near k = (0.04, 0.48, 1). Here k is in the reciprocal axes of the conventional cell."], "on_the_method": {"known_error": "On compounds with a large volume per atom in our tests, it missed measured formation enthalpies by 0.06 eV per atom and volumes by 1.7% on average. Its competing phases and elements may have used any of our builds. Put on one zero, their energies agreed within 0.13 meV per atom in nine of ten, but about one magnetic run in fifty ended in another state."}}, "run_times": {"relaxation_and_ground_state": ["The learned potential PET-MAD, first guess at the structure, which DFT may not use (4 atoms): 14 s on 4 vCPUs (Intel Xeon).", "r²SCAN+rVV10 single point, 2 runs (4 atoms): 6 s (100 k-points) and 7 s (64 k-points, spin-polarised) on 4 vCPUs (AMD EPYC).", "r²SCAN+rVV10 relaxation, 2 runs (4 atoms): 10 s (64 k-points, 7 steps) and 13 s (256 k-points, 4 steps) on 4 vCPUs (AMD EPYC).", "r²SCAN+rVV10 single point with band energies, 3 runs (4 atoms, 196 k-points): from 7 s (bands at 8 k-points) to 15 s (bands at 98 k-points) on 4 vCPUs (AMD EPYC), summing to 31 s.", "r²SCAN+rVV10+SOC single point with band energies (4 atoms, 100 k-points, bands at 11 k-points): 12 s on 4 vCPUs (AMD EPYC).", "Together these used 6.2 vCPU-minutes."]}}